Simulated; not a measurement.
{"step": "MoOCl2* → MoCl2* + O*", "face": "Mo₃Si(110)", "about": "Part of a network of reactions for the thermal atomic layer deposition of Mo3Si on itself. The slab was cut from the crystal at rev-vdW-DF2's lattice (a = 4.891 Å), and is 6.7 Å thick, with its lowest 44% of atoms held and Si outermost. In rev-vdW-DF2 it had the lowest surface energy of 15 endings of 5 low-index faces that aren't polar, each in its smallest cell, at chemical potentials midway between those of the film's equilibria with its two neighbouring solids. In rev-vdW-DF2's tests of this slab with Cl, CO and an adatom, a finer k-mesh than the energies' moved an energy of adsorption by up to 0.008 eV (0.5%), a wider cell (where the site was the same) by 0.005 eV (0.3%), and more held layers by 0.05 eV (3.1%), where the percentages are of those energies' mean size.", "method": "Plane-wave PAW DFT in our DFT code. rev-vdW-DF2 made the structures and vibrations, from starts that learned potentials proposed, and r²SCAN+rVV10, optB88-vdW and RPBE are single points on those structures. optB88-vdW is close kin to rev-vdW-DF2, so their agreement shows little, and RPBE has no dispersion, so it binds large fragments too weakly. A star marks what is adsorbed. Each fragment is alone in its cell on a clean face, where a film that grows is crowded and rough. Energies are electronic, with no zero-point energy unless they say so. The slab is Mo48Si24, with its lowest 32 atoms held, in a cell of 1.35 nm² by 22.5 Å, with a dipole correction. Its k-mesh is 2×2 shifted for structures and 3×3 shifted for energies, which are extrapolated from a Gaussian smearing of 0.2 eV. Each energy had a search for lower electronic states. rev-vdW-DF2's also tested for a magnet, and the other methods have spin only where it found one. Wavenumbers are with the slab held still, so by the reduced mass the stretch of a bond to one of its atoms is too low, by up to about half where that atom is much the lighter. Reactants and products are each at their lowest found, and apart, from runs that aren't among those timed here. Atoms count as bonded within 1.22 times the sum of their covalent radii plus 0.1 Å, and hollows of different stacking aren't told apart.", "search": "The learned potential PET-MAD began 18 scans and 40 guesses with the bonds half made, and refined the lowest, which it also tried at 24 other places. Another learned potential climbed from 32 copies of the lowest tops. DFT tried 2 of the lowest paths, and a lower one may exist. Moves between sites and conformers are taken to be faster than the step. One calculator jumped between all these structures, which is the likely cause of any warning on its trajectory's energy.", "known_errors": ["Against 15 barriers of small molecules on Ru, Rh, Ir and NiAl, derived from measurements (three are those of functionals that match molecular beams, one of them RPBE), the mean absolute error was 0.41 eV (46% of the mean size) in rev-vdW-DF2, 0.50 (55%) in r²SCAN+rVV10, 0.35 (39%) in optB88-vdW and 0.16 (18%) in RPBE. On average rev-vdW-DF2 put the 7 from the gas 0.56 eV (77%) too low, the 5 splittings on the surface 0.29 eV (31%) too low and the 3 recombinations 0.28 eV (22%) too high. In rev-vdW-DF2, 29 differences between them of over 0.2 eV (0.87 on average) were 58% off, and 86% had the right sign. So rev-vdW-DF2 missed our pass mark (0.2 eV and 25%, with differences under 50% off and 85% right in sign). RPBE met it. Trends between faces are barely tested. No measured case had a halogen, a precursor or a large ligand, or was on Mo or a silicide.", "In all 26 whole reactions that were checked against tabulated enthalpies (of metal halides, carbonyls and RuO₄), all four methods put the way from the gaseous precursor to the film too far uphill, by a mean 1.6 to 1.9 eV a molecule (47% to 57% of the mean size). Their spread doesn't show this error, and how it's shared among the steps is unknown.", "A random 162 steps were searched again on PET-MAD alone, about three times as hard and from another seed. In rev-vdW-DF2 its top was over 0.1 eV lower (about 14% of a typical barrier) in 24, and that much higher in 11. Only 10 of the lower ones were converged saddles that lead to the products, and those were at most 0.5 eV lower.", "As a test of the program alone, VASP made r²SCAN+rVV10 single points on the same structures for 1099 steps of smaller fragments without spin. Its barriers differed from our DFT code's by a mean 0.004 eV (0.6% of their mean size), and by at most 0.03."], "outcome": "The top is a saddle that was converged on DFT's forces, with a negative curvature along its mode. DFT relaxations from its two sides gave the structures before and after it. Those could stop at 0.05 eV/Å, so either may be a shelf and no true minimum.", "top_above_the_reactants_eV": {"rev-vdW-DF2": 0.4, "r²SCAN+rVV10": 0.35, "optB88-vdW": 0.38, "RPBE": 0.38, "range": "0.05 eV, 13% of their mean size (0.05 eV without RPBE)"}, "reaction_energy_eV": {"rev-vdW-DF2": 0.06, "r²SCAN+rVV10": 0.09, "optB88-vdW": 0.08, "RPBE": 0.13, "range": "0.07 eV, of values near zero (0.03 eV without RPBE)", "signs": "agree"}, "rates": {"about": "By transition-state theory, at kT/h over the highest in free energy of the top and the two sides, with no tunnelling, diffusion or count of equivalent paths. Where two fragments meet, a constant is per site, and is to be multiplied by both coverages. The adsorbate's atoms vibrate harmonically on a rigid slab, with imaginary modes and those under 50 cm⁻¹ raised to that, which understates the entropy of what is loosely bound.", "°C": [200, 300, 400], "forward": {"rev-vdW-DF2_zero_point_change_to_the_top_eV": -0.01, "rev-vdW-DF2_prefactor_over_the_top_at_300_°C_per_s": "3.5e+12", "log10_rate_constant_per_s": {"rev-vdW-DF2": [8.4, 9.2, 9.7], "r²SCAN+rVV10": [8.9, 9.6, 10.0], "optB88-vdW": [8.6, 9.3, 9.8], "RPBE": [8.6, 9.3, 9.8], "range": [0.5, 0.4, 0.3], "range_without_RPBE": [0.5, 0.4, 0.3]}}, "backward": {"rev-vdW-DF2_zero_point_change_to_the_top_eV": 0.0, "rev-vdW-DF2_prefactor_over_the_top_at_300_°C_per_s": "3.0e+12", "log10_rate_constant_per_s": {"rev-vdW-DF2": [9.0, 9.6, 10.0], "r²SCAN+rVV10": [9.7, 10.2, 10.5], "optB88-vdW": [9.3, 9.8, 10.2], "RPBE": [9.9, 10.4, 10.7], "range": [0.9, 0.8, 0.7], "range_without_RPBE": [0.7, 0.6, 0.5]}}}, "in_rev-vdW-DF2": {"apart": {"MoOCl2*": "Mo to 3 Mo and 2 Si; Cl to 1 Mo; O to 1 Mo and 1 Si", "MoCl2*": "Mo to 4 Mo and 2 Si; Cl to 1 Mo (×2)", "O*": "O to 2 Mo and 1 Si"}, "along_the_path": {"before": {"eV_against_the_top_on_the_structures_mesh": -0.33, "parting_Mo1–O4_Å": 2.13, "bonded": "Mo to 4 Mo and 2 Si; Cl to 1 Mo; O to 2 Mo and 1 Si"}, "top": {"eV_against_the_top_on_the_structures_mesh": 0.0, "parting_Mo1–O4_Å": 2.75, "bonded": "Mo to 3 Mo and 2 Si; Cl to 1 Mo; O to 2 Mo and 1 Si"}, "after": {"eV_against_the_top_on_the_structures_mesh": -0.14, "parting_Mo1–O4_Å": 3.34, "bonded": "Mo to 3 Mo and 2 Si; Cl to 1 Mo; O to 2 Mo and 1 Si"}}, "at_the_top": {"bonds_to_the_slab_Å": {"Mo1–Si(s)": [2.46, 2.47], "Mo1–Mo(s)": [2.72, 2.97, 3.32], "Cl3–Mo(s)": [2.56], "O4–Si(s)": [1.71], "O4–Mo(s)": [2.12, 2.27]}, "own_bonds_Å": {"Mo1–Cl2": 2.3, "Mo1–Cl3": 2.36}, "bader_charge_e": -1.55, "bader_charges_e": {"Mo1": 0.83, "Cl2": -0.5, "Cl3": -0.52, "O4": -1.36}, "work_function_eV": {"clean": 4.7, "with_it": 5.19}, "d_band_centre_of_the_bonded_atoms_when_clean_eV": -0.34, "largest_move_of_a_slab_atom_Å": 0.21, "wavenumbers_cm-1": "65i 43 86 93 152 189 200 251 306 358 366 533", "structure_Å": "Mo1 0.00 0.00 1.08; Cl2 -0.08 1.10 3.10; Cl3 0.11 -2.15 2.07; O4 -1.29 2.36 0.51; Mo(s) -0.03 0.11 -1.63; Mo(s) 0.47 2.83 -0.57; Mo(s) -0.37 -2.53 -0.42; Si(s) 2.08 0.87 0.08; Si(s) -2.14 -0.63 0.05; Mo(s) -1.99 1.58 -1.51; Si(s) -2.03 3.85 0.08"}}, "run_times": ["a search for a fragment's poses with the learned potential PET-MAD (76 atoms): 449 s on 16 vCPUs (AMD EPYC).", "a search for a step's saddles with the learned potential PET-MAD (76 atoms): 420 s on 16 vCPUs (AMD EPYC).", "rev-vdW-DF2 search for a saddle and its ends in our DFT code, with the learned potential PET-MAD choosing the steps (76 atoms): 642 s on 16 vCPUs (AMD EPYC).", "rev-vdW-DF2 relaxation of a slab in our DFT code (72 atoms): 31 s on 16 vCPUs (AMD EPYC).", "rev-vdW-DF2 single point on a slab in our DFT code, with a search for lower electronic states, 3 runs (72 to 76 atoms): 19 to 368 s each on 16 vCPUs (AMD EPYC).", "r²SCAN+rVV10 single point on a slab in our DFT code, with a search for lower electronic states, 2 runs (72 to 76 atoms): 95 to 145 s each on 16 vCPUs (AMD EPYC).", "optB88-vdW single point on a slab in our DFT code, with a search for lower electronic states, 2 runs (72 to 76 atoms): 30 to 58 s each on 16 vCPUs (AMD EPYC).", "RPBE single point on a slab in our DFT code, with a search for lower electronic states, 2 runs (72 to 76 atoms): 39 to 45 s each on 16 vCPUs (AMD EPYC).", "searches for saddles and their ends with a learned potential, and not DFT (76 atoms): 23 s on one shared H100.", "rev-vdW-DF2 force constants of an adsorbate by finite differences in our DFT code (76 atoms): 332 s on 16 vCPUs (AMD EPYC)."]}